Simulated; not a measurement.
{"formula": "ErAgS2", "space_group": "I4_1md", "property": "elastic stiffness", "method": {"name": "r²SCAN, from the stresses under small strains with the atoms relaxed, at 0 K", "program": "our DFT code", "known_error": "In our tests of r²SCAN on semiconductors and insulators without moments, the bulk modulus was typically 6% from the measured one (167 crystals), and the shear modulus 4%, mostly too high (57)."}, "notes": ["The remaining notes are on the crystal's structure and ground state.", "A real form can lie above another if it is made at high pressure or temperature. DFT can also misrank two forms, as r²SCAN puts rutile above anatase, and hcp Co above bcc.", "Er is calculated as trivalent, with its 4f electrons held in the core, so their moment and levels are left out. Its PAW file is pslibrary's, regenerated with an added f projector that was set by agreement with VASP.", "r²SCAN puts Cu's and Ag's filled d levels too high, so such a compound's gap is typically 0.6 to 1.1 eV too narrow, and can close."], "caution": "Some of these results are doubtful; see the notes after them.", "values": {"bulk_modulus_GPa": null, "shear_modulus_GPa": null, "young_modulus_GPa": null, "poisson_ratio": null, "elastically_stable": null, "elastic_constants_GPa": null, "density_g_per_cm3": 6.56}, "structure": {"cell": {"a": 5.374, "c": 11.9}, "sites": [["Ag", "4a", 0, 0, 0], ["Er", "4a", 0, 0, 0.462], ["S", "4a", 0, 0, 0.2318], ["S", "4a", 0, 0, 0.6878]], "relaxed_in": "r²SCAN", "starting_structure": "a calculated one from the Materials Project"}, "ground_state": {"method": "r²SCAN", "program": "our DFT code", "energy_above_hull_meV_per_atom": 18, "magnetic_order_without_4f_moments": "none"}, "notes_on_the_results": {"notes": ["A strain of about 1% moves atoms by up to 0.18 Å, too far for the stresses to be taken as linear in it, so there are no reliable elastic constants. The crystal is very soft along that motion, or unstable. Atoms of the site Ag move furthest, one of them roughly along a, under the strain ε₂ = −1%, ε₅ = +1.5% (x along a and y in the plane of a and b).", "A linear fit to the stresses all the same gives, in GPa, C₁₁ = 153, C₁₂ = 60.7, C₁₃ = 44.7, C₃₃ = 82.4, C₄₄ = 19.3, C₆₆ = 26.2 (atoms relaxed under strains of about 1%, x along a and y in the plane of a and b). Hill's mean of those gives a bulk modulus of 72.3 GPa and a shear modulus of 27.1 GPa. These numbers may be far off, and don't count as results.", "The remaining notes are on the crystal's structure and ground state.", "The crystal lies 18 meV per atom above another structure of this formula, one built by analogy in space group Pnma."]}, "run_times": {"this_property": ["Our DFT code, r²SCAN relaxation in a fixed cell for the elastic constants, 2 runs (8 atoms, 147 k-points): 18 s (6 steps) and 28 s (8 steps) on 16 vCPUs (AMD EPYC).", "Our DFT code, r²SCAN relaxation in a fixed cell for the elastic constants, 2 runs (8 atoms, 147 k-points, 4 steps): 26 to 31 s each on 4 vCPUs (AMD EPYC).", "Together these used 16 vCPU-minutes."]}}